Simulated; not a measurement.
{"formula": "Sr2ZnGa3Ge4", "space_group": "P-4m2", "property": "Bader charges", "method": {"name": "r²SCAN, with Bader's analysis of the density", "program": "our DFT code", "known_error": "In our tests on over 100 crystals, our DFT code's and VASP's mean charges of an element differed by 0.01 e in the median, and by about 0.3 e at most, in perchlorates, where our DFT code's match a calculation with all the electrons."}, "notes": ["Sites are numbered by element in the order of the structure's list, and are given only where an element's atoms differ by 0.05 e or more.", "A Bader charge is not an oxidation state: in a salt it's usually smaller, and in an alloy it also counts how the atoms share the space.", "Our own script averages the atoms' charges, and gives any maximum of the density on a bond between two like atoms of a non-metal or metalloid to those atoms.", "Electrons between the atoms, as in an electride, count as an atom's unless the density has a maximum there."], "values": {"mean_charges_e": {"Sr": 1.42, "Zn": 0.06, "Ga": 0.01, "Ge": -0.73}, "charges_of_unlike_sites_e": {"Ga1": -0.03, "Ga2": 0.03, "Ge1": -0.62, "Ge2": -0.63, "Ge3": -0.84}, "mean_basin_volumes_Å3": {"Sr": 19.5, "Zn": 18.0, "Ga": 19.2, "Ge": 25.0}}, "structure": {"cell": {"a": 4.653, "c": 9.897}, "sites": [["Sr", "2g", 0, 0.5, 0.2496], ["Zn", "1a", 0, 0, 0], ["Ga", "1b", 0.5, 0.5, 0], ["Ga", "2g", 0, 0.5, 0.6208], ["Ge", "1c", 0.5, 0.5, 0.5], ["Ge", "1d", 0, 0, 0.5], ["Ge", "2g", 0, 0.5, 0.8745]], "relaxed_in": "r²SCAN", "starting_structure": "a calculated one from the Alexandria database"}, "ground_state": {"method": "r²SCAN", "program": "our DFT code", "energy_above_hull_meV_per_atom": 61, "magnetic_order": "none"}, "run_times": {"this_property": ["Our DFT code, r²SCAN single point with Bader charges (10 atoms, 432 k-points): 41 s on 4 vCPUs (AMD EPYC)."]}}